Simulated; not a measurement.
{"series": "The Σ3 (111)[1-10] symmetric tilt boundary in rock salt crystals", "what_changes": "the crystal", "about": "These values are gathered from the members' own records, and the series may have further members that aren't given here. A pair of members is compared in the methods that have both. The methods disagree on it if two put it in opposite orders, each by more than any stated margin, and it's otherwise too close to tell if one is within that margin. Signs are counted likewise. A percentage is null where the mean size is within the margin. Agreement between methods doesn't show that they're right.", "quantities": [{"quantity": "the boundary's energy, in J/m²", "methods_and_checks": [{"for": ["HfN", "TaC", "TiC", "TiN", "ZrN"], "about": "DFT at 0 K in the DFT code, on the lowest form that a search with potentials found, but for any that was set aside. r²SCAN relaxed it, and PBEsol and RPBE are single points, scaled to their own bulk volumes. The boundary has the crystal's own composition. The parted faces keep the boundary's repeat, or a small multiple of it, with no larger reconstruction, and may keep part of the boundary. A larger repeat or a further search may find a weaker cut. Our energies of conducting compounds' boundaries have no lab check, as we found no usable measurement."}, {"for": ["MgO"], "about": "DFT at 0 K in the DFT code, on the lowest form that a search with potentials found, but for any that was set aside. r²SCAN relaxed it, and HSE06 and PBEsol are single points, scaled to their own bulk volumes. The boundary has the crystal's own composition. The parted faces keep the boundary's repeat, or a small multiple of it, with no larger reconstruction, and may keep part of the boundary. A larger repeat or a further search may find a weaker cut. Too few measurements could be compared to pass or fail our energies of oxides' boundaries. The mean error of r²SCAN was 0.83 J/m² for 2 loosely measured polycrystals, MgO and Al₂O₃ (45% of their size). Two or three ordered boundaries stood for each."}], "members": [{"member": "HfN", "note": "On average its cut runs about 3 Å to one side of the boundary's plane, so one face may keep most or all of the boundary."}, {"member": "MgO", "r²SCAN": 0.692, "HSE06": 0.685, "PBEsol": 0.661}, {"member": "TaC", "note": "On average its cut runs about 3 Å to one side of the boundary's plane, so one face may keep most or all of the boundary.", "r²SCAN": 0.221, "PBEsol": 0.209, "RPBE": 0.218}, {"member": "TiC", "r²SCAN": 1.015, "PBEsol": 0.905, "RPBE": 0.884}, {"member": "TiN", "note": "On average its cut runs about 3 Å to one side of the boundary's plane, so one face may keep most or all of the boundary.", "r²SCAN": 0.437, "PBEsol": 0.398, "RPBE": 0.389}, {"member": "ZrN", "note": "On average its cut runs about 3 Å to one side of the boundary's plane, so one face may keep most or all of the boundary.", "r²SCAN": 0.054, "PBEsol": 0.129, "RPBE": 0.104}]}, {"quantity": "the work of separation, in J/m²", "methods_and_checks": [{"for": ["HfN", "TaC", "TiC", "TiN", "ZrN"], "about": "DFT at 0 K in the DFT code, on the lowest form that a search with potentials found, but for any that was set aside. r²SCAN relaxed it, and PBEsol and RPBE are single points, scaled to their own bulk volumes. The boundary has the crystal's own composition. The parted faces keep the boundary's repeat, or a small multiple of it, with no larger reconstruction, and may keep part of the boundary. A larger repeat or a further search may find a weaker cut. Our energies of conducting compounds' boundaries have no lab check, as we found no usable measurement."}, {"for": ["MgO"], "about": "DFT at 0 K in the DFT code, on the lowest form that a search with potentials found, but for any that was set aside. r²SCAN relaxed it, and HSE06 and PBEsol are single points, scaled to their own bulk volumes. The boundary has the crystal's own composition. The parted faces keep the boundary's repeat, or a small multiple of it, with no larger reconstruction, and may keep part of the boundary. A larger repeat or a further search may find a weaker cut. Too few measurements could be compared to pass or fail our energies of oxides' boundaries. The mean error of r²SCAN was 0.83 J/m² for 2 loosely measured polycrystals, MgO and Al₂O₃ (45% of their size). Two or three ordered boundaries stood for each."}], "members": [{"member": "HfN", "note": "On average its cut runs about 3 Å to one side of the boundary's plane, so one face may keep most or all of the boundary.", "r²SCAN": 4.96, "PBEsol": 5.46, "RPBE": 3.97}, {"member": "MgO", "r²SCAN": 4.37, "HSE06": 4.07, "PBEsol": 4.09}, {"member": "TaC", "note": "On average its cut runs about 3 Å to one side of the boundary's plane, so one face may keep most or all of the boundary.", "r²SCAN": 6.26, "PBEsol": 6.81, "RPBE": 5.36}, {"member": "TiC", "r²SCAN": 6.74, "PBEsol": 7.24, "RPBE": 5.72}, {"member": "TiN", "note": "On average its cut runs about 3 Å to one side of the boundary's plane, so one face may keep most or all of the boundary.", "r²SCAN": 5.65, "PBEsol": 5.89, "RPBE": 4.4}, {"member": "ZrN", "note": "On average its cut runs about 3 Å to one side of the boundary's plane, so one face may keep most or all of the boundary.", "r²SCAN": 5.14, "PBEsol": 5.56, "RPBE": 4.2}], "agreement": {"all methods": {"on_each_member's_sign": {"agree": 6, "disagree": 0}, "on_each_pair's_order": {"agree": 15, "disagree": 0}}, "PBEsol against r²SCAN": {"on_each_member's_sign": {"agree": 6, "disagree": 0}, "on_each_pair's_order": {"agree": 15, "disagree": 0}, "mean_difference": 0.322, "mean_absolute_difference_as_percent_of_the_mean_size": 7.5, "mean_absolute_difference_in_changes_between_members_as_percent_of_their_mean_size": 30.8}, "RPBE against r²SCAN": {"on_each_member's_sign": {"agree": 5, "disagree": 0}, "on_each_pair's_order": {"agree": 10, "disagree": 0}, "mean_difference": -1.02, "mean_absolute_difference_as_percent_of_the_mean_size": 17.7, "mean_absolute_difference_in_changes_between_members_as_percent_of_their_mean_size": 16.7}}}, {"quantity": "the excess volume, in Å³/Å²", "methods_and_checks": [{"for": ["HfN", "TaC", "TiC", "TiN", "ZrN"], "about": "DFT at 0 K in the DFT code, on the lowest form that a search with potentials found, but for any that was set aside. r²SCAN relaxed it, and PBEsol and RPBE are single points, scaled to their own bulk volumes. The boundary has the crystal's own composition. The parted faces keep the boundary's repeat, or a small multiple of it, with no larger reconstruction, and may keep part of the boundary. A larger repeat or a further search may find a weaker cut. Our energies of conducting compounds' boundaries have no lab check, as we found no usable measurement."}, {"for": ["MgO"], "about": "DFT at 0 K in the DFT code, on the lowest form that a search with potentials found, but for any that was set aside. r²SCAN relaxed it, and HSE06 and PBEsol are single points, scaled to their own bulk volumes. The boundary has the crystal's own composition. The parted faces keep the boundary's repeat, or a small multiple of it, with no larger reconstruction, and may keep part of the boundary. A larger repeat or a further search may find a weaker cut. Too few measurements could be compared to pass or fail our energies of oxides' boundaries. The mean error of r²SCAN was 0.83 J/m² for 2 loosely measured polycrystals, MgO and Al₂O₃ (45% of their size). Two or three ordered boundaries stood for each."}], "members": [{"member": "HfN", "note": "On average its cut runs about 3 Å to one side of the boundary's plane, so one face may keep most or all of the boundary.", "r²SCAN": 0.1}, {"member": "MgO", "r²SCAN": 0.12}, {"member": "TaC", "note": "On average its cut runs about 3 Å to one side of the boundary's plane, so one face may keep most or all of the boundary.", "r²SCAN": 0.06}, {"member": "TiC", "r²SCAN": -0.02}, {"member": "TiN", "note": "On average its cut runs about 3 Å to one side of the boundary's plane, so one face may keep most or all of the boundary.", "r²SCAN": 0.09}, {"member": "ZrN", "note": "On average its cut runs about 3 Å to one side of the boundary's plane, so one face may keep most or all of the boundary.", "r²SCAN": 0.08}]}]}